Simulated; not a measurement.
{"formula": "Ta3V3Rh2", "space_group": "R32", "property": "optical response and colour of a metal", "method": {"name": "r²SCAN", "program": "dft", "known_error": "In our tests on 21 metals, its reflectance near 633 nm missed the measured one by 4 percentage points in the median, but by 19 to 28 in copper, TiN and AuAl₂, and in an earlier test by 38 in VN."}, "notes": ["The spectrum is that of independent particles, without local fields or spin–orbit coupling. The free electrons' damping isn't calculated, but taken as 0.1 eV. The transitions between bands are smeared by 0.1 eV, and their lifetimes, which would smooth peaks and dips, are left out.", "A reflectance is a flat surface's at normal incidence, and the colour is that of its mirror reflection in daylight. They and ε are means over polarisations. The film is free-standing and has that mean ε, and the sunlight is AM1.5G. The sphere is far smaller than the wavelength, and a value for a range is a mean over photon energy.", "The lowest plasmon is taken as the first energy at which ε₁ rises through zero with an ε₂ under 2, or under 5 if that zero is sharp. The strongest peak of energy loss can lie far higher. Over 8 eV ε₁ often grazes zero, so the plasmon can be many eV wide, and another zero could have counted. Its energy hasn't been tested against measurement."], "structure": {"cell": {"a": 6.997, "c": 8.612}, "sites": [["Ta", "9d", 0.2533, 0, 0], ["V", "9e", 0.7534, 0, 0.5], ["Rh", "6c", 0, 0, 0.2515]], "relaxed_in": "r²SCAN", "starting_structure": "a calculated one from the Open Quantum Materials Database"}, "values": {"unscreened_plasma_energy_of_free_electrons_eV": 3.54, "polarisation_of_plasmon_and_onset": "none, as they are those of the mean ε", "lowest_plasmon_eV": 10.8, "interband_onset_eV": null, "reflectance_percent": {"450 nm": 64, "550 nm": 71, "633 nm": 68, "650 nm": 68}, "permittivity_at_633_nm": {"ε1": -8.1, "ε2": 43}, "interband_ε2": {"0.5 eV": 99, "0.75 eV": 79, "1 eV": 52, "1.25 eV": 50, "1.5 eV": 52, "2 eV": 43, "3 eV": 14, "5 eV": 13}, "plasmonic_quality_−ε1/ε2_at_633_nm": 0.19, "colour_CIELAB": {"L*": 87, "a*": -2, "b*": 5, "C*": 6}, "sunlight_absorbed_by_an_opaque_piece_percent": 33, "daylight_through_a_10_nm_film_percent": 11, "width_of_hyperbolic_range_eV": 0.0, "absorption_of_a_small_sphere_in_water_um2_per_um3": {"400 to 700 nm": 11, "700 to 1350 nm": 2.7}, "mean_interband_ε2_from_800_to_2500_nm": 63}, "ground_state": {"method": "r²SCAN", "program": "dft", "energy_above_hull_meV_per_atom": 26, "magnetic_order": "none"}, "notes_on_the_results": {"notes": ["The mean ε₁ first rises through zero at 0.30 eV, but with an ε₂ of 142 that is too damped to count as a plasmon. The lowest zero that is sharp, or has little loss, is the plasmon at 10.80 eV.", "The mean ε₂ of the transitions between bands is already over 1 at 0.3 eV, the lowest energy that is looked at, so no onset is given. A clear window, in which it stays under 1 just above the plasmon, is looked for only where the plasmon lies under 5 eV.", "The absorption of a small sphere of it in water has no strong, clear peak between 0.5 and 5 eV, but rises to 41 μm² per μm³ by 5 eV. The sphere's plasmon needs ε₁ near −3.5 and a small ε₂.", "From 0.76 eV to 0.90 eV, ε₁ is negative for one polarisation and positive for another. But to count as hyperbolic it has to be larger in size than ε₂ in both, and no such range is 0.05 eV wide. Within that stretch it comes nearest at 0.80 eV, where ε is −2.0 + 75i across c and 1.9 + 75i along c."]}, "run_times": {"this_property": ["r²SCAN single point with independent-particle optics (8 atoms, 500 k-points, 135 bands, k·p interpolation between the k-points): 1.7 min on 4 vCPUs (AMD EPYC)."]}}